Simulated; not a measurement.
{"material": "amorphous SiO₂/largely crystalline HfO₂ with an oxide layer of Sm", "family": "dipole layers between amorphous silica and largely crystalline hafnia", "design": {"dopant": "Sm", "codopant": null, "share": 50}, "added_cations_1e14_per_cm2": {"Sm": 7.26}, "method": "Learned potentials made this structure. NEP89 quenched the two films, and PET-MAD relaxed them, and then, with every mass set to 25 u, melted the middle of the stack at 5000 K, held it at 3200 K for 4.5 ps, cooled it to 1400 K in 9 ps and then to 100 K, and relaxed it. r²SCAN in our DFT code at 500 eV (PAW, Γ point, dipole correction) then relaxed it for up to 12 steps, towards 0.12 eV/Å. Atoms tagged 0 stayed where the potentials put them, and those tagged 2 moved as one body. The undoped stacks' and crystalline oxides' values were calculated beforehand in our DFT code, with the same PAW files. A threshold shift is the vacuum step of a blank, which is the same stack with a layer of HfO₂, less this stack's. The learned potential is poor for open 4f shells, so it melted Y in place of Sm, and only the DFT relaxation tells the two apart. There Sm is trivalent, with its 4f electrons held in the core, so their levels are left out of the gap.", "check_against_measurements": "This method missed its check: for six elements, differences between mean shifts were 0.32 V off, where 0.25 was allowed and predicting no change gives 0.44. That supports a large change's direction, and not its size. The other quantities are unchecked. No measured shift was compared for Sm.", "limits": "There is no silicon channel, gate metal or fixed charge, and the layer was put at the interface by hand. The potentials have no explicit long-range electrostatics. PET-MAD's energies favour large dipoles more than r²SCAN's do, so it probably exaggerates differences between layers. The slab's free faces can set its gap. The melt's height is fixed by an assumed volume for each oxide, which the added thickness mostly repeats.", "note": "This is one small glass. Its step scatters from glass to glass by 0.6 to 1.2 V, depending on the layer, so only the mean of many is a prediction. A state's shares are as our DFT code divides it among the atoms, and another division would give other shares.", "caution": "Some of these results are doubtful; see the notes after them.", "zero_of_the_shifts": "The blank only adds HfO₂ to HfO₂, which should shift nothing, yet its vacuum step lies 0.26 ± 0.05 V from that of the stack with no layer, for an unknown cause. So the zero of these shifts is unsure by about that much, and those from the blank were mostly more negative than the measured ones.", "threshold_shift_of_all_cells_V": {"mean": -0.612, "standard_error": 0.08, "cells": 127, "mean_from_the_stack_with_no_layer": -0.344}, "r2SCAN": {"vacuum_step_hafnia_less_silica_eV": -1.018, "slab_gap_eV": 3.834, "highest_filled_state_shares": {"O": 0.93, "Si": 0.0, "Hf": 0.02, "Sm": 0.04}, "lowest_empty_state_shares": {"O": 0.54, "Si": 0.0, "Hf": 0.45, "Sm": 0.01}, "threshold_shift_V": -0.844, "largest_force_left_eV_per_angstrom": 0.078, "dopants": {"Sm": {"effective_coordination_number": 5.7, "oxygen_bond_angstrom": 2.347, "share_of_its_oxygens_on_Si": 0.26, "share_of_its_oxygens_on_Hf": 0.74}}, "Si_O_Si_bridges": 44, "oxygens_on_one_Si": 8, "O_O_bonds": 0}, "structure_from_the_learned_potentials": {"cell_angstrom": [10.5, 10.5, 29.0], "elements": "O O O O Si O Si O O O O O Si O O Si Si Si O Si Si O O O Si O Si O O Si O O O Si O O O O O Si Si O O Si O O O O O Si Si O O O O O O Si Si O Si O O O Si Si O O Si O O Si O Hf Hf O O O O O O O O O O O O Hf O O Hf Hf O O O Hf Hf O O Hf O Hf Hf O Hf Hf Hf Hf O O Hf O Hf O O O O O O O O O O Hf O O O O Hf Hf Hf Hf O O O O Hf O Hf O O Hf O O O O O Sm O Sm O O O O Sm O O Sm O Sm Sm Sm Sm O", "tags": "01001111001000010100011011110001001000001110110010001011111100011010110121211222221112211222122211121112112111222212111121112122211212222221211111111111111111111111", "positions_angstrom": [[7.958, 3.794, 7.475], [6.077, 8.522, 9.902], [5.118, 6.359, 5.175], [9.864, 5.05, 5.924], [2.891, 9.746, 9.344], [0.873, 2.837, 9.682], [3.262, 4.544, 10.708], [6.641, 2.236, 11.593], [9.252, 0.925, 7.626], [0.346, 1.408, 5.494], [2.244, 4.208, 11.877], [6.62, 9.999, 7.489], [1.799, 3.466, 8.438], [5.679, 4.941, 7.264], [5.818, 0.955, 5.316], [10.445, 7.322, 12.056], [1.825, 1.175, 6.171], [5.848, 8.29, 11.478], [1.164, 7.209, 6.382], [4.845, 2.131, 5.867], [5.746, 4.946, 5.631], [6.33, 3.741, 9.508], [9.355, 2.478, 11.799], [1.703, 10.051, 6.177], [1.093, 1.348, 10.379], [4.452, 7.434, 11.965], [7.979, 6.12, 11.434], [4.707, 4.16, 11.478], [5.318, 7.782, 7.505], [0.31, 5.913, 6.956], [3.46, 8.271, 5.83], [1.396, 1.396, 11.987], [8.858, 8.914, 8.656], [5.643, 9.071, 8.438], [2.826, 8.856, 10.695], [2.117, 8.838, 8.255], [7.311, 4.863, 5.166], [4.976, 3.59, 5.115], [1.847, 2.175, 7.459], [2.095, 8.552, 6.657], [9.3, 7.467, 9.234], [9.736, 8.172, 13.232], [8.079, 0.636, 10.142], [9.296, 1.217, 5.997], [5.817, 5.536, 14.572], [3.176, 3.825, 9.246], [4.357, 10.012, 8.756], [9.771, 6.56, 7.981], [8.139, 6.518, 9.873], [6.4, 3.652, 7.948], [5.002, 7.804, 5.905], [8.697, 2.614, 5.421], [10.306, 7.802, 10.493], [8.28, 0.032, 5.448], [0.023, 0.244, 9.839], [9.538, 9.187, 15.574], [3.068, 6.127, 10.323], [9.127, 0.049, 9.024], [8.13, 1.463, 11.609], [0.565, 4.854, 14.704], [6.719, 10.214, 5.852], [3.318, 1.574, 5.593], [5.481, 2.404, 7.377], [9.505, 5.945, 12.067], [8.849, 8.03, 14.658], [8.514, 4.124, 5.979], [2.459, 0.73, 9.731], [6.064, 8.851, 5.227], [6.229, 3.684, 11.081], [7.038, 7.317, 12.029], [1.253, 4.799, 7.688], [2.914, 7.376, 11.325], [6.252, 2.394, 22.062], [1.781, 9.25, 19.732], [7.716, 2.392, 23.454], [3.389, 6.019, 18.52], [10.239, 4.496, 20.21], [0.998, 5.895, 22.065], [0.999, 9.399, 22.061], [1.001, 2.398, 22.071], [8.974, 9.408, 21.864], [3.763, 7.648, 23.82], [6.689, 0.835, 15.831], [3.341, 8.982, 18.513], [8.81, 5.554, 17.816], [6.569, 4.14, 23.884], [3.726, 9.409, 21.865], [0.786, 9.332, 16.425], [4.856, 3.558, 20.028], [3.761, 4.146, 23.831], [5.139, 7.643, 22.355], [7.721, 5.892, 23.453], [1.899, 0.676, 20.266], [1.324, 7.647, 23.873], [8.977, 2.396, 21.872], [5.133, 0.645, 22.354], [6.672, 2.417, 19.798], [5.897, 5.744, 18.105], [5.678, 9.562, 12.402], [10.383, 0.648, 22.356], [3.616, 1.425, 17.788], [6.154, 0.424, 13.883], [7.04, 9.089, 19.96], [6.574, 7.643, 23.88], [4.514, 4.285, 18.137], [4.754, 7.471, 18.422], [7.721, 9.396, 23.45], [3.386, 1.86, 19.783], [0.534, 9.685, 18.302], [3.514, 4.202, 16.299], [2.471, 5.895, 23.45], [6.248, 9.394, 22.065], [2.47, 2.396, 23.459], [9.008, 4.147, 23.827], [2.531, 3.464, 18.924], [1.317, 0.645, 23.883], [1.851, 0.335, 15.713], [8.182, 7.601, 19.791], [5.504, 7.83, 20.287], [7.946, 1.284, 18.753], [9.008, 0.644, 23.829], [7.228, 8.203, 14.686], [7.402, 4.151, 20.247], [2.072, 5.769, 15.717], [6.566, 0.645, 23.879], [3.28, 6.048, 14.192], [3.759, 0.648, 23.827], [1.32, 4.149, 23.885], [10.386, 7.648, 22.352], [7.824, 2.122, 16.886], [9.711, 4.635, 16.269], [10.385, 4.144, 22.359], [6.213, 9.204, 18.222], [8.976, 5.898, 21.868], [9.013, 7.649, 23.821], [3.728, 5.893, 21.868], [2.47, 9.4, 23.449], [3.726, 2.4, 21.873], [5.133, 4.141, 22.359], [9.935, 2.598, 16.653], [6.25, 5.891, 22.068], [8.576, 5.584, 19.777], [5.284, 0.828, 20.232], [4.981, 7.72, 16.451], [0.832, 7.548, 20.203], [7.238, 4.746, 11.733], [7.922, 0.553, 12.933], [4.979, 7.584, 14.299], [9.051, 6.54, 15.33], [4.767, 10.237, 16.914], [0.98, 4.918, 17.304], [2.183, 2.71, 14.442], [1.69, 7.642, 16.122], [1.571, 7.226, 12.265], [2.823, 0.829, 13.744], [4.808, 1.869, 13.678], [7.813, 3.922, 15.929], [0.574, 3.398, 12.872], [6.164, 2.931, 17.858], [1.835, 2.505, 16.731], [4.301, 4.089, 14.065], [1.509, 5.469, 19.499], [7.013, 6.134, 16.225], [4.479, 9.905, 14.734]]}, "structure_after_r2SCAN": {"cell_angstrom": [10.5, 10.5, 29.0], "elements": "O O O O Si O Si O O O O O Si O O Si Si Si O Si Si O O O Si O Si O O Si O O O Si O O O O O Si Si O O Si O O O O O Si Si O O O O O O Si Si O Si O O O Si Si O O Si O O Si O Hf Hf O O O O O O O O O O O O Hf O O Hf Hf O O O Hf Hf O O Hf O Hf Hf O Hf Hf Hf Hf O O Hf O Hf O O O O O O O O O O Hf O O O O Hf Hf Hf Hf O O O O Hf O Hf O O Hf O O O O O Sm O Sm O O O O Sm O O Sm O Sm Sm Sm Sm O", "tags": "01001111001000010100011011110001001000001110110010001011111100011010110121211222221112211222122211121112112111222212111121112122211212222221211111111111111111111111", "positions_angstrom": [[7.958, 3.794, 7.475], [6.106, 8.5, 9.872], [5.118, 6.359, 5.175], [9.864, 5.05, 5.924], [2.882, 9.764, 9.334], [0.84, 2.863, 9.656], [3.272, 4.558, 10.668], [6.569, 2.209, 11.575], [9.252, 0.925, 7.626], [0.346, 1.408, 5.494], [2.342, 4.208, 11.913], [6.62, 9.999, 7.489], [1.799, 3.466, 8.438], [5.679, 4.941, 7.264], [5.818, 0.955, 5.316], [10.435, 7.332, 12.037], [1.825, 1.175, 6.171], [5.826, 8.225, 11.431], [1.164, 7.209, 6.382], [4.845, 2.131, 5.867], [5.746, 4.946, 5.631], [6.393, 3.72, 9.501], [9.258, 2.447, 11.705], [1.703, 10.051, 6.177], [1.039, 1.356, 10.322], [4.426, 7.322, 11.807], [7.988, 6.093, 11.426], [4.745, 4.254, 11.379], [5.318, 7.782, 7.505], [0.31, 5.913, 6.956], [3.46, 8.271, 5.83], [1.291, 1.404, 11.91], [8.858, 8.914, 8.656], [5.643, 9.071, 8.438], [2.805, 8.876, 10.688], [2.117, 8.838, 8.255], [7.311, 4.863, 5.166], [4.976, 3.59, 5.115], [1.847, 2.175, 7.459], [2.095, 8.552, 6.657], [9.291, 7.464, 9.228], [9.696, 8.195, 13.178], [8.0, 0.611, 10.077], [9.296, 1.217, 5.997], [5.668, 5.517, 14.501], [3.183, 3.79, 9.235], [4.357, 10.012, 8.756], [9.771, 6.56, 7.981], [8.147, 6.496, 9.865], [6.4, 3.652, 7.948], [5.002, 7.804, 5.905], [8.697, 2.614, 5.421], [10.31, 7.792, 10.47], [8.28, 0.032, 5.448], [-0.017, 0.24, 9.805], [9.413, 9.166, 15.539], [2.934, 6.109, 10.225], [9.088, 0.041, 9.005], [8.054, 1.418, 11.551], [0.595, 4.799, 14.813], [6.719, 10.214, 5.852], [3.318, 1.574, 5.593], [5.481, 2.404, 7.377], [9.525, 5.933, 12.051], [8.763, 8.027, 14.587], [8.514, 4.124, 5.979], [2.417, 0.744, 9.683], [6.064, 8.851, 5.227], [6.246, 3.683, 11.068], [7.02, 7.274, 11.999], [1.253, 4.799, 7.688], [2.868, 7.362, 11.238], [5.998, 2.284, 22.005], [1.559, 9.205, 19.747], [7.462, 2.282, 23.398], [3.107, 5.98, 18.076], [10.043, 4.379, 20.16], [0.745, 5.785, 22.008], [0.745, 9.289, 22.005], [0.748, 2.288, 22.015], [8.72, 9.298, 21.807], [3.509, 7.538, 23.764], [6.626, 0.848, 15.712], [3.135, 8.895, 18.585], [8.663, 5.578, 17.755], [6.315, 4.03, 23.827], [3.472, 9.299, 21.808], [0.617, 9.329, 16.457], [4.682, 3.478, 19.996], [3.507, 4.036, 23.775], [4.885, 7.533, 22.298], [7.467, 5.781, 23.397], [1.724, 0.62, 20.276], [1.07, 7.537, 23.817], [8.723, 2.285, 21.816], [4.879, 0.535, 22.297], [6.493, 2.329, 19.736], [5.679, 5.688, 18.13], [5.564, 9.479, 12.353], [10.129, 0.538, 22.3], [3.417, 1.331, 17.766], [6.068, 0.403, 13.79], [6.836, 8.924, 19.982], [6.32, 7.532, 23.823], [4.37, 4.18, 18.074], [4.524, 7.415, 18.353], [7.467, 9.286, 23.394], [3.206, 1.77, 19.722], [0.33, 9.716, 18.329], [3.407, 4.05, 16.245], [2.217, 5.785, 23.394], [5.994, 9.284, 22.008], [2.216, 2.286, 23.402], [8.755, 4.036, 23.771], [2.426, 3.416, 18.887], [1.063, 0.534, 23.826], [1.703, 0.254, 15.658], [7.998, 7.469, 19.818], [5.261, 7.701, 20.244], [7.807, 1.308, 18.651], [8.754, 0.534, 23.772], [7.149, 8.219, 14.6], [7.22, 4.058, 20.165], [2.06, 5.783, 15.988], [6.312, 0.535, 23.823], [3.07, 6.102, 14.318], [3.505, 0.538, 23.771], [1.066, 4.038, 23.829], [10.132, 7.537, 22.295], [7.702, 2.141, 16.795], [9.593, 4.663, 16.204], [10.131, 4.034, 22.303], [6.119, 9.04, 18.209], [8.722, 5.787, 21.811], [8.759, 7.538, 23.764], [3.474, 5.782, 21.811], [2.216, 9.289, 23.392], [3.472, 2.29, 21.816], [4.879, 4.031, 22.302], [9.748, 2.57, 16.518], [5.996, 5.78, 22.012], [8.407, 5.474, 19.705], [5.099, 0.73, 20.164], [4.83, 7.753, 16.43], [0.583, 7.498, 20.186], [7.284, 4.705, 11.735], [7.854, 0.467, 12.838], [4.8, 7.59, 14.213], [8.973, 6.515, 15.196], [4.755, 10.253, 16.885], [0.767, 4.846, 17.361], [2.053, 2.614, 14.332], [1.504, 7.648, 16.225], [1.563, 7.239, 12.231], [2.695, 0.68, 13.632], [4.698, 1.804, 13.544], [7.666, 3.954, 15.903], [0.47, 3.454, 12.843], [5.951, 2.841, 17.783], [1.634, 2.452, 16.641], [4.063, 4.06, 13.946], [1.401, 5.409, 19.569], [6.872, 6.195, 16.203], [4.435, 9.904, 14.676]]}, "notes_on_the_results": {"known_limit": "Where our DFT code holds a lanthanide's 4f shell in the core, it uses pslibrary's PAW files with an added f projector. That projector was set by agreement with VASP, so a repeat in VASP isn't wholly independent. "}, "run_times": ["melt and quench of 2 cells with the learned potential PET-MAD, 64 runs (164 atoms): 2,172 to 5,386 s each on 4 vCPUs (AMD EPYC, Intel Xeon).", "r²SCAN relaxation in our DFT code, 128 runs (164 atoms): 154 to 1,190 s each on 16 vCPUs (AMD EPYC, Intel Xeon).", "HSE06 single point in our DFT code, 4 runs (164 atoms): 457 to 624 s each on 16 vCPUs (AMD EPYC)."]}